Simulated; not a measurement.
{"step": "N2H4* → 2 NH2*", "covered_by": "cod*, 2 in the cell, or 1.3 a nm²", "abbreviations": {"cod": "1,5-cyclooctadiene, C8H12"}, "face": "Ru(0001)", "about": "Part of a network of reactions for the thermal atomic layer deposition of Ru on itself. The slab was cut from the crystal at rev-vdW-DF2's lattice (a = 2.711, c = 4.276 Å), and is 6.4 Å thick, with its lowest 50% of atoms held. In rev-vdW-DF2's tests of this slab with Cl, CO and an adatom, a finer k-mesh than the energies' moved an energy of adsorption by up to 0.01 eV (0.5%), a wider cell (where the site was the same) by 0.01 eV (0.6%), and more held layers by 0.07 eV (3.3%), where the percentages are of those energies' mean size.", "method": "Plane-wave PAW DFT in our DFT code. rev-vdW-DF2 made the structures and vibrations, from starts that learned potentials proposed, and r²SCAN+rVV10, optB88-vdW and RPBE are single points on those structures. optB88-vdW is close kin to rev-vdW-DF2, so their agreement shows little. RPBE has no dispersion, so it binds large fragments too weakly, to the slab and to each other. A star marks what is adsorbed. Energies are electronic, with no zero-point energy unless they say so. PET-MAD ran with D3 dispersion. The slab is Ru100, with its lowest 50 atoms held, in a cell of 1.59 nm² by 25 Å, with a dipole correction. Its k-mesh is 2×2 shifted for structures and 3×3 shifted for energies, which are extrapolated from a Gaussian smearing of 0.2 eV. Each energy had a search for lower electronic states. rev-vdW-DF2's also tested for a magnet, and the other methods have spin only where it found one. In a bond or a structure the slab's atoms are marked (s) and the layer's (l), and z is from the slab's highest atom under the layer alone. Atoms count as bonded within 1.22 times the sum of their covalent radii plus 0.1 Å, and hollows of different stacking aren't told apart. Wavenumbers are with the slab held still, so by the reduced mass the stretch of a bond to one of its atoms is too low, by up to about half where that atom is much the lighter. The layer is held still too, so the stretch of a heavy atom's bond to one of its light atoms can be several times too low. The layer's copies are spectators, and whatever the equation names is added to them. Every structure has that same count, which stay whole on the slab but are arranged anew, and its energy is taken against the layer alone, as its own search arranged it, which needn't be the lowest way. What is added can squeeze the spectators into the rest of a small cell, which can cost more than on a wide face at this coverage. Only a metal atom that is added, bare or in a complex, may bond to spectators, and not if one of its ligands is their like. Any other bond to one counts as another species, and so as another step. Whether such a layer would form, or last at a process's temperature, isn't tested here. Each reactant and product is at its lowest found, in a cell of its own with the whole layer.", "the_layer_alone_in_rev-vdW-DF2": {"copies_by_their_bonds": {"C to 2 Ru (×4); H to 1 Ru (×4)": 1, "C to 1 Ru (×4); H to 1 Ru (×2)": 1}}, "search": "The learned potential PET-MAD began 18 scans and 40 guesses with the bonds half made, tried tops in 64 further arrangements of the spectators, and refined the lowest. DFT tried 3 of its lowest paths, and a lower one may exist. Moves between sites, of the spectators too, are taken to be faster than the step.", "known_errors": ["Against 15 barriers of small molecules on Ru, Rh, Ir and NiAl, derived from measurements (three are those of functionals that match molecular beams, one of them RPBE), the mean absolute error was 0.41 eV (46% of the mean size) in rev-vdW-DF2, 0.50 (55%) in r²SCAN+rVV10, 0.35 (39%) in optB88-vdW and 0.16 (18%) in RPBE. On average rev-vdW-DF2 put the 7 from the gas 0.56 eV (77%) too low, the 5 splittings on the surface 0.29 eV (31%) too low and the 3 recombinations 0.28 eV (22%) too high. In rev-vdW-DF2, 29 differences between them of over 0.2 eV (0.87 on average) were 58% off, and 86% had the right sign. So rev-vdW-DF2 missed our pass mark (0.2 eV and 25%, with differences under 50% off and 85% right in sign). RPBE met it. Trends between faces are barely tested. No measured case had a halogen, a precursor or a large ligand, or was on Mo or a silicide.", "That check is of clean faces. Among spectators only two values were checked, water's binding among O on Ru and CO's barrier to burning among O on Rh (with 0.44 of a layer, against the measured 0.5), and the mean absolute error was 0.18 eV (20% of the mean size) in rev-vdW-DF2, 0.33 (37%) in r²SCAN+rVV10, 0.18 (21%) in optB88-vdW and 0.27 (30%) in RPBE. These are too few for a pass.", "A lower arrangement may exist. A fragment that is no step's reactant has seldom had such a start.", "Of 161 random states and tops on covered faces, a search twice as long from another seed found one lower by over 0.1 eV for 29 (18%), by 1.12 eV at most, and only a higher one for 25. It found one for 1 of the 2 that had none.", "In 14 random cases with no spin in the narrower cells, VASP's r²SCAN+rVV10 gave the saddles' heights over their two ends within 0.008 eV of this program's on average (1.0% of their mean size), and 0.04 eV at worst."], "outcome": "The top is a saddle that was converged on DFT's forces, with a negative curvature along its mode. DFT relaxations from its two sides gave the structures before and after it. Those could stop at 0.05 eV/Å, so either may be a shelf and no true minimum.", "top_above_the_reactants_eV": {"covered": {"rev-vdW-DF2": 0.27, "r²SCAN+rVV10": 0.35, "optB88-vdW": 0.22, "RPBE": 0.26, "range": "0.13 eV, 47% of their mean size (0.13 eV without RPBE)"}, "clean": {"rev-vdW-DF2": 0.31, "r²SCAN+rVV10": 0.4, "optB88-vdW": 0.26, "RPBE": 0.29}}, "top_above_the_free_molecule_eV": {"covered": {"rev-vdW-DF2": -1.07, "r²SCAN+rVV10": -1.09, "optB88-vdW": -1.0, "RPBE": -0.14, "range": "0.95 eV, 115% of their mean size (0.09 eV without RPBE)", "signs": "agree"}, "clean": {"rev-vdW-DF2": -1.43, "r²SCAN+rVV10": -1.51, "optB88-vdW": -1.41, "RPBE": -0.49}}, "top_above_the_products_eV": {"covered": {"rev-vdW-DF2": 2.03, "r²SCAN+rVV10": 2.26, "optB88-vdW": 2.1, "RPBE": 1.93, "range": "0.33 eV, 16% of their mean size (0.23 eV without RPBE)"}, "clean": {"rev-vdW-DF2": 1.96, "r²SCAN+rVV10": 2.16, "optB88-vdW": 1.94, "RPBE": 1.89}}, "reaction_energy_eV": {"covered": {"rev-vdW-DF2": -1.77, "r²SCAN+rVV10": -1.91, "optB88-vdW": -1.88, "RPBE": -1.67, "range": "0.24 eV, 13% of their mean size (0.14 eV without RPBE)", "signs": "agree"}, "clean": {"rev-vdW-DF2": -1.65, "r²SCAN+rVV10": -1.76, "optB88-vdW": -1.67, "RPBE": -1.59}}, "rise_of_the_top_from_the_clean_face_eV": {"rev-vdW-DF2": 0.36, "r²SCAN+rVV10": 0.42, "optB88-vdW": 0.42, "RPBE": 0.35, "range": "0.07 eV, 18% of their mean size (0.06 eV without RPBE)", "signs": "agree"}, "rates": {"about": "By transition-state theory, at kT/h over the highest in free energy of the top and the two sides, with no tunnelling, diffusion or count of equivalent paths. Where two fragments meet, a constant is per site, and is to be multiplied by both coverages. The adsorbate's atoms vibrate harmonically on a rigid slab, with imaginary modes and those under 50 cm⁻¹ raised to that, which understates the entropy of what is loosely bound. They leave out the layer's own vibrations and the entropy of its arrangements.", "°C": [200, 300, 400], "forward": {"rev-vdW-DF2_zero_point_change_to_the_top_eV": -0.1, "rev-vdW-DF2_prefactor_over_the_top_at_300_°C_per_s": "8.9e+12", "log10_rate_constant_per_s": {"rev-vdW-DF2": [11.1, 11.5, 11.8], "r²SCAN+rVV10": [10.3, 10.8, 11.2], "optB88-vdW": [11.7, 12.0, 12.2], "RPBE": [11.2, 11.6, 11.8], "range": [1.4, 1.2, 1.0], "range_without_RPBE": [1.4, 1.2, 1.0]}}, "backward": {"rev-vdW-DF2_zero_point_change_to_the_top_eV": -0.01, "rev-vdW-DF2_prefactor_over_the_top_at_300_°C_per_s": "1.1e+13", "log10_rate_constant_per_s": {"rev-vdW-DF2": [-8.5, -4.7, -2.1], "r²SCAN+rVV10": [-10.9, -6.7, -3.8], "optB88-vdW": [-9.2, -5.3, -2.5], "RPBE": [-7.4, -3.8, -1.3], "range": [3.5, 2.9, 2.5], "range_without_RPBE": [2.4, 2.0, 1.7]}}, "from_the_gas": {"about": "Of an ideal gas that is trapped at every collision, and then either leaves or takes this step, on 15 sites a nm². It assumes a free way to where the path begins, which may be a ready hole in the layer, so the real chance may be orders of magnitude lower.", "collisions_per_site_and_s_at_10_Pa": [14000.0, 13000.0, 12000.0], "log10_chance_per_collision_if_the_way_in_is_free": {"rev-vdW-DF2": [0.0, 0.0, 0.0], "r²SCAN+rVV10": [0.0, 0.0, 0.0], "optB88-vdW": [0.0, 0.0, 0.0], "RPBE": [-2.4, -2.6, -2.7], "range": [2.4, 2.6, 2.7], "range_without_RPBE": [0.0, 0.0, 0.0]}}}, "in_rev-vdW-DF2": {"apart": {"N2H4*": "N to 1 Ru (×2)", "NH2*": "N to 2 Ru"}, "along_the_path": {"before": {"eV_against_the_top_on_the_structures_mesh": -0.28, "parting_N1–N4_Å": 1.48, "bonded": "N to 1 Ru (×2)"}, "top": {"eV_against_the_top_on_the_structures_mesh": 0.0, "parting_N1–N4_Å": 1.87, "bonded": "N to 1 Ru (×2)"}, "after": {"eV_against_the_top_on_the_structures_mesh": -1.87, "parting_N1–N4_Å": 5.42, "bonded": "N to 2 Ru (×2)"}}, "at_the_top": {"bonds_to_the_slab_Å": {"N1–Ru(s)": [2.06], "N4–Ru(s)": [2.06]}, "own_bonds_Å": {"N1–H2": 1.03, "N1–H3": 1.03, "N4–H5": 1.03, "N4–H6": 1.03}, "bader_charge_e": -0.15, "bader_charges_e": {"N1": -0.79, "H2": 0.36, "H3": 0.36, "N4": -0.79, "H5": 0.36, "H6": 0.36}, "work_function_eV": {"the_layer_alone": 3.68, "with_it": 3.25}, "wavenumbers_cm-1": "407i 120 134 205 420 432 534 558 782 832 850 873 1419 1440 3276 3283 3402 3405", "to_the_nearest_spectators_Å": ["H6–H(l) 3.47", "H3–H(l) 3.80"], "structure_Å": "N1 0.00 0.00 1.59; H2 -0.60 -0.63 2.14; H3 0.85 0.24 2.12; N4 -0.95 1.61 1.60; H5 -0.33 2.23 2.14; H6 -1.79 1.39 2.13; Ru(s) 0.20 -0.36 -0.43; Ru(s) -1.16 1.97 -0.42; H(l) -4.53 -0.75 2.14; H(l) 3.32 3.00 2.94"}}, "notes": ["Some of the clean face's values are from a cell of another width."], "doubts": ["The barrier to getting through the layer from the gas has no estimate here, and may be what limits this step."], "run_times": ["a search for a fragment's layers with the learned potential PET-MAD (260 atoms): 7,534 s on 16 vCPUs (AMD EPYC).", "anneals by molecular dynamics, and relaxations with a learned potential, and not DFT (140 atoms): 61 s on one shared H100.", "relaxations with a learned potential, and not DFT (140 atoms): 1 s on one shared H100.", "rev-vdW-DF2 relaxation of a slab in our DFT code, 5 runs (140 atoms): 224 to 499 s each on 16 vCPUs (AMD EPYC).", "rev-vdW-DF2 single point on a slab in our DFT code, with a search for lower electronic states, 3 runs (140 to 146 atoms): 154 to 1,254 s each on 16 vCPUs (AMD EPYC, Intel Xeon).", "a search for a fragment's poses with the learned potential PET-MAD (106 atoms): 143 s on 16 vCPUs (AMD EPYC).", "a search for a step's saddles with the learned potential PET-MAD, 2 runs (106 to 146 atoms): 1,688 to 2,220 s each on 16 vCPUs (AMD EPYC).", "a search for a fragment's poses among spectators with the learned potential PET-MAD (146 atoms): 600 s on 16 vCPUs (AMD EPYC).", "rev-vdW-DF2 search for a saddle and its ends in our DFT code, with the learned potential PET-MAD choosing the steps (146 atoms): 2,628 s on 16 vCPUs (Intel Xeon).", "r²SCAN+rVV10 single point on a slab in our DFT code, with a search for lower electronic states, 2 runs (140 to 146 atoms): 619 to 894 s each on 16 vCPUs (AMD EPYC, Intel Xeon).", "optB88-vdW single point on a slab in our DFT code, with a search for lower electronic states, 2 runs (140 to 146 atoms): 165 to 355 s each on 16 vCPUs (AMD EPYC, Intel Xeon).", "RPBE single point on a slab in our DFT code, with a search for lower electronic states, 2 runs (140 to 146 atoms): 106 to 122 s each on 16 vCPUs (AMD EPYC).", "rev-vdW-DF2 force constants of an adsorbate by finite differences in our DFT code (146 atoms): 3,658 s on 16 vCPUs (Intel Xeon)."]}